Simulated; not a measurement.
{"formula": "TiPO4", "space_group": "Cmcm", "property": "altermagnetism and spin splitting", "method": {"name": "r²SCAN+U (U = 1.4 eV on Ti)", "program": "dft", "known_error": "Its classing of a given order agreed with a second analysis for all 137 antiferromagnets in our tests, so it is as sure as the calculated order and structure."}, "notes": ["The remaining notes are on the crystal's structure and ground state.", "r²SCAN+U can choose the wrong magnetic order, or give one to a crystal that really has none.", "A U can give moments to a compound with one d electron that really has none, as it does the metal SrVO₃, and VO₂, whose ions really pair."], "caution": "Some of these results are doubtful; see the notes after them.", "structure": {"cell": {"a": 5.305, "b": 7.932, "c": 6.434}, "sites": [["Ti", "4a", 0, 0, 0], ["P", "4c", 0, 0.3496, 0.25], ["O", "8f", 0, 0.2423, 0.0541], ["O", "8g", 0.2411, 0.4617, 0.25]], "relaxed_in": "r²SCAN+U (U = 1.4 eV on Ti)", "starting_structure": "a measured one from the Crystallography Open Database"}, "values": {"is_altermagnet": false, "largest_spin_moment_within_a_sphere_μB": 0.7, "best_other_order_less_best_altermagnet_meV_per_magnetic_atom": -0.5}, "ground_state": {"method": "r²SCAN+U", "program": "dft", "energy_above_hull_meV_per_atom": 0, "magnetic_order": "antiferromagnetic"}, "notes_on_the_results": {"notes": ["In the calculated order, spins are opposed in all of the Ti–Ti pairs at 3.22 Å. The real crystal's pattern can be another.", "It isn't an altermagnet, since a translation takes one spin's atoms to the other's, which makes the two spins' bands the same at every k-point. Of the orders that were searched, the best altermagnet lies within 0.5 meV per Ti of it, which is too close to rank. That compares the best order of each sort on the structure and k-points of the search's rougher runs, and so leaves out what each gains by relaxing."]}}